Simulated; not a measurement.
{"formula": "Y3Ni2Zn4", "space_group": "C2/m", "property": "plasma frequency and Fermi velocity", "method": {"name": "r²SCAN", "program": "The DFT code and BoltzTraP2 26.3.1", "known_error": "In our tests on 28 metals, its plasma frequencies missed the measured ones by 13% in the median and were mostly too high, most of all in the magnets Fe and FeSn, at 1.7 and 2.6 times the measured."}, "notes": ["BoltzTraP2 interpolated the bands from 7448 irreducible k-points. The sums over the Fermi surface are at 300 K, without spin–orbit coupling. The plasma frequency is Drude's, unscreened. All electrons are taken to have one mean free path λ, which isn't calculated. Correlations that make electrons heavier are left out."], "values": {"plasma_frequency_eV": 4.44, "rms_fermi_velocity_1e5_m_per_s": 4.36, "resistivity_times_mean_free_path_1e-16_ohm_m2": 11.8, "lowest_plasma_frequency_eV": 3.88, "highest_plasma_frequency_eV": 5.17, "resistivity_times_mean_free_path_along_best_axis_1e-16_ohm_m2": 9.54, "resistivity_times_mean_free_path_along_worst_axis_1e-16_ohm_m2": 14.8}, "structure": {"cell": {"a": 10.491, "b": 4.239, "c": 8.2, "beta": 111.5}, "sites": [["Y", "2a", 0, 0, 0], ["Y", "4i", 0.3223, 0, 0.3485], ["Ni", "4i", 0.3982, 0, 0.7309], ["Zn", "4i", 0.0426, 0, 0.3746], ["Zn", "4i", 0.2823, 0, 0.9428]], "relaxed_in": "r²SCAN", "starting_structure": "a calculated one from the Alexandria database"}, "ground_state": {"method": "r²SCAN", "program": "dft", "energy_above_hull_meV_per_atom": 45, "magnetic_order": "none"}, "notes_on_the_results": {"notes": ["The plasma frequency is 5.17 eV along b, 4.18 at 3° from a and 3.88 at 3° from the normal to the ab plane, with a root mean square of 4.44. On their own k-mesh, these sums have 0.75 states per eV and atom at the Fermi level.", "The resistivity times λ is 9.54 × 10⁻¹⁶ Ω m² along b, 12.2 at 7° from a and 14.8 at 7° from the normal to the ab plane, with a harmonic mean of 11.8."]}, "run_times": {"this_property": ["r²SCAN single point with band energies, 14 runs (9 atoms, 288 k-points): from 10 s (bands at 134 k-points) to 52 s (bands at 1,490 k-points) on 16 vCPUs (AMD EPYC), summing to 5.8 min.", "BoltzTraP2, band interpolation and Boltzmann transport, 4 runs (9 atoms, 7 bands): from 7 s (134 irreducible k-points) to 53 s (2,664 irreducible k-points) on 4 vCPUs (AMD EPYC), summing to 76 s.", "BoltzTraP2, band interpolation and Boltzmann transport (9 atoms, 7 bands, 7,448 irreducible k-points): 2.3 min on 32 vCPUs (AMD EPYC).", "Together these used 2.8 vCPU-hours."]}}